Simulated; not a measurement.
{"formula": "Bi3SbS6", "space_group": "P2_1/m", "property": "electric field gradients and quadrupole couplings", "method": {"name": "r²SCAN+rVV10", "program": "dft", "known_error": "In our tests on 74 crystals, 83 quadrupole couplings of various elements lay typically 10% from the measured ones, and within 25% four times in five, though small ones can be far off."}, "notes": ["The gradients are for atoms at rest. Vzz is the tensor's principal value of largest size. A coupling is the size of eQVzz/h, for the isotope's tabulated quadrupole moment Q (Stone, IAEA, INDC(NDS)-0833, 2021, and for Bi arXiv:2503.19488). A site's number counts its element's sites in the structure's order. The gradients are calculated with harder PAW data than usual, which can change the gradients at elements other than Bi by about a tenth.", "Spin–orbit coupling is left out, which can move the gradients at and beside Bi and Sb. In our tests it moved some heavy elements' by next to nothing, and Bi's in Bi₂Se₃ by over half.", "The remaining notes are on the crystal's structure and ground state.", "Without spin–orbit coupling, the gap in r²SCAN+rVV10 of a compound of Pb, Bi or Po can be far wider than the real one, as it is in PbTe and Bi₂Te₃.", "With spin–orbit coupling a gap in r²SCAN+rVV10 is usually too narrow, so it needn't be nearer the real one than the gap without."], "structure": {"cell": {"a": 11.701, "b": 3.963, "c": 11.74, "beta": 107.54}, "sites": [["Bi", "2e", 0.038, 0.25, 0.335], ["Bi", "2e", 0.4246, 0.25, 0.8485], ["Bi", "2e", 0.6555, 0.25, 0.5709], ["Sb", "2e", 0.8138, 0.25, 0.0154], ["S", "2e", 0.0435, 0.25, 0.8897], ["S", "2e", 0.2296, 0.25, 0.2638], ["S", "2e", 0.3933, 0.25, 0.0676], ["S", "2e", 0.4299, 0.25, 0.6043], ["S", "2e", 0.7494, 0.25, 0.2006], ["S", "2e", 0.8746, 0.25, 0.5114]], "relaxed_in": "r²SCAN+rVV10", "starting_structure": "a calculated one from the Alexandria database"}, "values": {"sites": {"Bi1": {"Vzz_1e21_V_per_m2": -25.2, "asymmetry": 0.25, "Vzz_axis": "at 31° to its shortest bond (to S)", "isotope": "209Bi", "quadrupole_coupling_size_MHz": 258, "highest_NQR_line_MHz": 42.7}, "Bi2": {"Vzz_1e21_V_per_m2": -8.59, "asymmetry": 0.55, "Vzz_axis": "towards a neighbouring S", "isotope": "209Bi", "quadrupole_coupling_size_MHz": 87.6, "highest_NQR_line_MHz": 14.2}, "Bi3": {"Vzz_1e21_V_per_m2": 9.09, "asymmetry": 0.31, "Vzz_axis": "at 39° to its shortest bond (to S)", "isotope": "209Bi", "quadrupole_coupling_size_MHz": 92.8, "highest_NQR_line_MHz": 15.3}, "Sb": {"Vzz_1e21_V_per_m2": -19.2, "asymmetry": 0.19, "isotope": "121Sb", "quadrupole_coupling_size_MHz": 252, "highest_NQR_line_MHz": 75.0}, "S1": {"Vzz_1e21_V_per_m2": -12.8, "asymmetry": 0.42, "isotope": "33S", "quadrupole_coupling_size_MHz": 21.4, "highest_NQR_line_MHz": 11.0}, "S2": {"Vzz_1e21_V_per_m2": 5.31, "asymmetry": 0.25, "isotope": "33S", "quadrupole_coupling_size_MHz": 8.92, "highest_NQR_line_MHz": 4.5}, "S3": {"Vzz_1e21_V_per_m2": 2.19, "asymmetry": 0.17, "isotope": "33S", "quadrupole_coupling_size_MHz": 3.67, "highest_NQR_line_MHz": 1.85}, "S4": {"Vzz_1e21_V_per_m2": 3.01, "asymmetry": 0.71, "isotope": "33S", "quadrupole_coupling_size_MHz": 5.06, "highest_NQR_line_MHz": 2.73}, "S5": {"Vzz_1e21_V_per_m2": 7.36, "asymmetry": 0.09, "isotope": "33S", "quadrupole_coupling_size_MHz": 12.4, "highest_NQR_line_MHz": 6.18}, "S6": {"Vzz_1e21_V_per_m2": -5.22, "asymmetry": 0.69, "isotope": "33S", "quadrupole_coupling_size_MHz": 8.75, "highest_NQR_line_MHz": 4.71}}}, "ground_state": {"method": "r²SCAN+rVV10", "program": "dft", "energy_above_hull_meV_per_atom": 32, "magnetic_order": "none"}, "notes_on_the_results": {"notes": ["By Löwdin's projections, Bi1's p orbital along the axis of Vzz holds 0.79 electrons, and the two across it 0.71 each on average; Bi2's p orbital along the axis of Vzz holds 0.73 electrons, and the two across it 0.72 each on average; Bi3's p orbital along the axis of Vzz holds 0.69 electrons, and the two across it 0.72 each on average. These counts move charge from anions to cations, so they compare only between sites with like neighbours, and to about 0.03 electron. So small an imbalance says little about the gradient."]}, "run_times": {"this_property": ["r²SCAN+rVV10 single point with electric field gradients (20 atoms, 84 k-points, 800 eV cutoff): 26 s on 16 vCPUs (AMD EPYC).", "r²SCAN+rVV10 single point (20 atoms, 84 k-points): 12 s on 16 vCPUs (AMD EPYC).", "Together these used 10 vCPU-minutes."]}}